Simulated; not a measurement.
{"material": "amorphous HfO₂ on GaSb", "family": "amorphous insulators on silicon, germanium and other cubic channels", "design": {"channel": "GaSb", "host": "Hf", "guest": null, "share": 0.3, "nitrogen": 0}, "what": "one periodic stack of amorphous HfO₂ and GaSb(001), with two interfaces", "formula": "Ga48Hf50O112Sb40", "method": "A stack is periodic, with two abrupt interfaces on GaSb(001), and has no native oxide, interlayer, hydrogen or fixed charge. Both of the channel's faces end in Ga. The insulator has just enough extra anions to take the electrons of the faces' cut bonds. The insulator was melted and quenched between the faces by the learned potential PET-MAD, with every mass set to 25 u, under restraints that keep the channel whole, its back bonds free of anions, the anions apart and the film unpolarised. Then r²SCAN relaxed it for up to about eight steps at one k-point, with the channel's inner planes held, and lined up the two sides by the potentials at their atoms. The insulator's edges are medians over 6 cells of the glass alone, which PET-MAD quenched and r²SCAN relaxed. They are from PBE0 with 1/ε∞ of exact exchange, in one snapshot of PET-MAD's zero-point and 300 K vibrations. The channel's edges are HSE06's at r²SCAN's lattice, with the valence edge raised as spin–orbit coupling raises r²SCAN's. The code is our DFT code, but for the channel's lattice and spin–orbit shift and the glass's ε∞, which are VASP's.", "check_against_measurements": {"summary": "This method failed its check, against internal photoemission from one group on 12 channels and photoemission from seven groups on silicon. Between channels, a change in the insulator's conduction edge over the channel's valence edge was 0.68 eV off (root mean square), where 0.5 was allowed and predicting no change gives 0.70. A change of insulator was 0.69 eV off for electrons, against 0.64, and 0.87 for holes, against 0.92. Without silica, both were about twice as far off as predicting no change. Against internal photoemission, the conduction edges of insulators other than silica lay 0.5 eV too low on silicon, on average, and 0.5 eV too high on germanium. Barriers for holes were 0.7 eV too high on average, and Al₂O₃'s and HfO₂'s on silicon 0.9 to 2.3 eV too high. Nine of the alloy channels weren't compared, SiGe among them. The channel's gap, which the barrier for electrons subtracts, is unchecked, as are the density, the permittivity and the bonds.", "properties": {}}, "caveats": ["The potential feels no long-range field, and it sets where the ions near the interface end up, and so the interface's dipole. Melting eight pairs again in r²SCAN moved their mean barriers by up to 0.7 eV, and the standard errors leave that out.", "A stack has a gap if r²SCAN gives it over 0.3 eV at its one k-point. The others are averaged in, and the mean is unsound if they are the majority.", "By our own rule, a cell is partly crystallised if its cations' strongest Bragg peak is over half a perfect crystal's. Glassy ones have 0.15 to 0.4 of it, and some lie between.", "The hybrid's gaps of these glasses can miss those of real films by about 2 eV either way. Silica's is 9.9 eV against a measured 8.9 (Afanas'ev and Stesmans, 2000)."], "this_stack": {"electron_barrier_ev": 2.565, "hole_barrier_ev": 3.149, "r2scan_gap_at_one_k_point_ev": 1.001}, "mean_of_all_stacks": {"electron_barrier_ev": 2.408, "hole_barrier_ev": 3.308, "percent_with_a_gap": 100.0}, "partly_crystallised": false, "strongest_bragg_peak_of_the_cations": 0.241, "mean_atom_of_the_channel_faces": {"bonds_to_insulator_anions": 2.125, "bonds_to_insulator_cations": 0.062, "bonds_along_the_face": 0.0, "share_with_under_four_bonds": 0.062}, "largest_force_left_ev_angstrom": 0.701, "quench_ps": 13.8, "structure_from_learned_potential": {"lattice_angstrom": [[12.272, 0.0, 0.0], [0.0, 12.272, 0.0], [0.0, 0.0, 31.876]], "sites_fractional": [["Ga", 0.95, 0.9556, 0.4759], ["Ga", 0.281, 0.2835, 0.4826], ["Ga", 0.9866, 0.5018, 0.4727], ["Ga", 0.3016, 0.7564, 0.4727], ["Ga", 0.4568, 0.984, 0.5011], ["Ga", 0.7951, 0.2886, 0.4882], ["Ga", 0.4805, 0.4771, 0.4905], ["Ga", 0.7538, 0.7742, 0.4693], ["Sb", 0.1323, 0.3802, 0.4336], ["Sb", 0.3856, 0.1254, 0.4393], ["Sb", 0.1294, 0.8681, 0.4378], ["Sb", 0.3982, 0.6114, 0.4277], ["Sb", 0.6279, 0.3714, 0.4408], ["Sb", 0.8762, 0.1312, 0.4368], ["Sb", 0.6085, 0.8939, 0.4322], ["Sb", 0.8648, 0.627, 0.4271], ["Ga", 0.0057, 0.2511, 0.3865], ["Ga", 0.2518, 0.0049, 0.3887], ["Ga", 0.0023, 0.7499, 0.3848], ["Ga", 0.2517, 0.5024, 0.384], ["Ga", 0.5068, 0.2472, 0.3878], ["Ga", 0.7462, 0.0014, 0.3858], ["Ga", 0.5106, 0.7564, 0.3832], ["Ga", 0.7407, 0.4947, 0.3849], ["Sb", 0.125, 0.125, 0.3369], ["Sb", 0.375, 0.375, 0.3369], ["Sb", 0.125, 0.625, 0.3369], ["Sb", 0.375, 0.875, 0.3369], ["Sb", 0.625, 0.125, 0.3369], ["Sb", 0.875, 0.375, 0.3369], ["Sb", 0.625, 0.625, 0.3369], ["Sb", 0.875, 0.875, 0.3369], ["Ga", 0.0, 0.0, 0.2887], ["Ga", 0.25, 0.25, 0.2887], ["Ga", 0.0, 0.5, 0.2887], ["Ga", 0.25, 0.75, 0.2887], ["Ga", 0.5, 0.0, 0.2887], ["Ga", 0.75, 0.25, 0.2887], ["Ga", 0.5, 0.5, 0.2887], ["Ga", 0.75, 0.75, 0.2887], ["Sb", 0.125, 0.375, 0.2406], ["Sb", 0.375, 0.125, 0.2406], ["Sb", 0.125, 0.875, 0.2406], ["Sb", 0.375, 0.625, 0.2406], ["Sb", 0.625, 0.375, 0.2406], ["Sb", 0.875, 0.125, 0.2406], ["Sb", 0.625, 0.875, 0.2406], ["Sb", 0.875, 0.625, 0.2406], ["Ga", 0.0, 0.25, 0.1925], ["Ga", 0.25, 0.0, 0.1925], ["Ga", 0.0, 0.75, 0.1925], ["Ga", 0.25, 0.5, 0.1925], ["Ga", 0.5, 0.25, 0.1925], ["Ga", 0.75, 0.0, 0.1925], ["Ga", 0.5, 0.75, 0.1925], ["Ga", 0.75, 0.5, 0.1925], ["Sb", 0.125, 0.125, 0.1444], ["Sb", 0.375, 0.375, 0.1444], ["Sb", 0.125, 0.625, 0.1444], ["Sb", 0.375, 0.875, 0.1444], ["Sb", 0.625, 0.125, 0.1444], ["Sb", 0.875, 0.375, 0.1444], ["Sb", 0.625, 0.625, 0.1444], ["Sb", 0.875, 0.875, 0.1444], ["Ga", 0.9997, 0.9986, 0.0991], ["Ga", 0.2475, 0.2562, 0.0958], ["Ga", 0.001, 0.4933, 0.0918], ["Ga", 0.2571, 0.7448, 0.097], ["Ga", 0.5008, 0.9985, 0.0936], ["Ga", 0.7458, 0.255, 0.0973], ["Ga", 0.4944, 0.5036, 0.0947], ["Ga", 0.7555, 0.7495, 0.0927], ["Sb", 0.1416, 0.3843, 0.0433], ["Sb", 0.3677, 0.1285, 0.0464], ["Sb", 0.1251, 0.8708, 0.0544], ["Sb", 0.3686, 0.6226, 0.0444], ["Sb", 0.6162, 0.3738, 0.0469], ["Sb", 0.8816, 0.1326, 0.0547], ["Sb", 0.6375, 0.8844, 0.0439], ["Sb", 0.8721, 0.6176, 0.0387], ["Ga", 0.0453, 0.2103, 0.0089], ["Ga", 0.2264, 0.0091, 0.0036], ["Ga", 0.0289, 0.7369, 0.9999], ["Ga", 0.2401, 0.5294, 0.9768], ["Ga", 0.4505, 0.2901, 0.0007], ["Ga", 0.7626, 0.0288, 0.0001], ["Ga", 0.5352, 0.7206, 0.0057], ["Ga", 0.7131, 0.5062, 0.9926], ["Hf", 0.7285, 0.8046, 0.7834], ["Hf", 0.9957, 0.5241, 0.7218], ["Hf", 0.5151, 0.6069, 0.7339], ["Hf", 0.7272, 0.2102, 0.7063], ["Hf", 0.2612, 0.6297, 0.8682], ["O", 0.9061, 0.2399, 0.7079], ["O", 0.5901, 0.1532, 0.6052], ["O", 0.1724, 0.5438, 0.7287], ["O", 0.6455, 0.528, 0.7081], ["Hf", 0.661, 0.6274, 0.5656], ["O", 0.5718, 0.9617, 0.5394], ["O", 0.4352, 0.6176, 0.8554], ["O", 0.2565, 0.2798, 0.5907], ["O", 0.7962, 0.7556, 0.5866], ["Hf", 0.9107, 0.3912, 0.8341], ["O", 0.9627, 0.021, 0.7011], ["O", 0.3876, 0.0199, 0.7221], ["O", 0.553, 0.7434, 0.5843], ["Hf", 0.796, 0.9501, 0.6913], ["Hf", 0.5051, 0.6165, 0.9187], ["O", 0.4874, 0.7014, 0.6792], ["O", 0.76, 0.1024, 0.6587], ["Hf", 0.7208, 0.4688, 0.6547], ["O", 0.1032, 0.1756, 0.6708], ["O", 0.6414, 0.5966, 0.8876], ["Hf", 0.035, 0.1372, 0.734], ["O", 0.8871, 0.9267, 0.6355], ["Hf", 0.8728, 0.3934, 0.5698], ["O", 0.2245, 0.6822, 0.6533], ["Hf", 0.3274, 0.4191, 0.5819], ["O", 0.7274, 0.0692, 0.7361], ["O", 0.0208, 0.6498, 0.7636], ["Hf", 0.1925, 0.6774, 0.7703], ["O", 0.3877, 0.0522, 0.5499], ["O", 0.8788, 0.1183, 0.9113], ["O", 0.1276, 0.736, 0.8814], ["O", 0.0259, 0.6534, 0.5939], ["O", 0.7847, 0.2642, 0.547], ["O", 0.0782, 0.3524, 0.8442], ["O", 0.1563, 0.307, 0.7508], ["Hf", 0.2604, 0.9322, 0.7657], ["Hf", 0.3929, 0.7517, 0.563], ["Hf", 0.0986, 0.5318, 0.632], ["Hf", 0.8269, 0.2613, 0.9372], ["O", 0.3346, 0.5596, 0.9267], ["O", 0.5982, 0.5979, 0.9771], ["Hf", 0.0334, 0.0187, 0.6385], ["O", 0.8207, 0.323, 0.6267], ["Hf", 0.9081, 0.6433, 0.8092], ["O", 0.7737, 0.5072, 0.5857], ["O", 0.248, 0.2431, 0.9095], ["Hf", 0.4951, 0.2469, 0.6489], ["O", 0.7002, 0.3036, 0.7603], ["O", 0.6355, 0.9172, 0.6139], ["O", 0.0508, 0.6128, 0.5011], ["Hf", 0.4356, 0.8965, 0.922], ["O", 0.7888, 0.0292, 0.5618], ["Hf", 0.1006, 0.8744, 0.8464], ["O", 0.1151, 0.8302, 0.7867], ["Hf", 0.9791, 0.2833, 0.6536], ["O", 0.2085, 0.986, 0.8257], ["O", 0.6381, 0.3307, 0.6672], ["Hf", 0.2478, 0.131, 0.5681], ["O", 0.92, 0.3362, 0.8936], ["O", 0.5489, 0.131, 0.7907], ["O", 0.8365, 0.4674, 0.6995], ["O", 0.0337, 0.8409, 0.9552], ["Hf", 0.9913, 0.9981, 0.9349], ["O", 0.8665, 0.9631, 0.9694], ["O", 0.3919, 0.6172, 0.7773], ["O", 0.712, 0.1561, 0.9687], ["O", 0.394, 0.0321, 0.8805], ["O", 0.1827, 0.5146, 0.5742], ["O", 0.7437, 0.4186, 0.8301], ["O", 0.9423, 0.1536, 0.6148], ["Hf", 0.7716, 0.1516, 0.5992], ["Hf", 0.5188, 0.005, 0.8335], ["O", 0.6513, 0.6105, 0.6319], ["Hf", 0.5896, 0.146, 0.9258], ["O", 0.069, 0.4136, 0.6811], ["O", 0.39, 0.8715, 0.6101], ["O", 0.175, 0.4338, 0.9334], ["Hf", 0.3525, 0.376, 0.9195], ["O", 0.0081, 0.4061, 0.6047], ["Hf", 0.142, 0.6522, 0.5475], ["O", 0.3503, 0.394, 0.9828], ["O", 0.8451, 0.7819, 0.8262], ["O", 0.5475, 0.3542, 0.8403], ["O", 0.2936, 0.6622, 0.5189], ["O", 0.4691, 0.2458, 0.943], ["O", 0.3918, 0.1085, 0.6337], ["Hf", 0.7191, 0.8859, 0.5568], ["O", 0.1584, 0.669, 0.9738], ["O", 0.9253, 0.5407, 0.855], ["O", 0.2235, 0.7878, 0.5739], ["O", 0.8289, 0.222, 0.8273], ["O", 0.0019, 0.105, 0.7925], ["O", 0.0633, 0.8451, 0.6344], ["O", 0.1, 0.0803, 0.9789], ["O", 0.2066, 0.1839, 0.5137], ["Hf", 0.2853, 0.1085, 0.6877], ["O", 0.5035, 0.7653, 0.9506], ["O", 0.5616, 0.1571, 0.6994], ["O", 0.9667, 0.9563, 0.8678], ["O", 0.6184, 0.1056, 0.8652], ["Hf", 0.3633, 0.6026, 0.6545], ["O", 0.7493, 0.4225, 0.9455], ["O", 0.2709, 0.7929, 0.7345], ["O", 0.1586, 0.9526, 0.9033], ["O", 0.3269, 0.7676, 0.9047], ["O", 0.1871, 0.566, 0.8192], ["Hf", 0.2421, 0.0988, 0.8724], ["O", 0.823, 0.8645, 0.7429], ["Hf", 0.5589, 0.0243, 0.737], ["O", 0.4133, 0.9188, 0.7928], ["O", 0.0754, 0.1509, 0.8823], ["O", 0.1268, 0.0404, 0.5862], ["Hf", 0.1922, 0.8078, 0.9368], ["O", 0.3197, 0.4223, 0.8568], ["O", 0.7773, 0.7764, 0.6693], ["Hf", 0.6599, 0.2409, 0.8214], ["Hf", 0.94, 0.1141, 0.849], ["Hf", 0.4991, 0.0119, 0.597], ["Hf", 0.2606, 0.4026, 0.7125], ["O", 0.3656, 0.3912, 0.5164], ["Hf", 0.6213, 0.7764, 0.6494], ["Hf", 0.66, 0.4367, 0.8876], ["O", 0.3444, 0.2675, 0.6877], ["O", 0.9848, 0.6204, 0.6704], ["O", 0.3852, 0.5991, 0.5931], ["O", 0.4017, 0.5066, 0.7035], ["Hf", 0.0878, 0.3115, 0.909], ["O", 0.91, 0.462, 0.7746], ["O", 0.5096, 0.4474, 0.9143], ["O", 0.3022, 0.9189, 0.9642], ["O", 0.6958, 0.2694, 0.8957], ["O", 0.2046, 0.9849, 0.6597], ["O", 0.185, 0.0638, 0.7382], ["Hf", 0.2248, 0.8379, 0.6334], ["O", 0.576, 0.5029, 0.7803], ["O", 0.5461, 0.0002, 0.9442], ["O", 0.3962, 0.8427, 0.5066], ["O", 0.5609, 0.5379, 0.5324], ["O", 0.4576, 0.3761, 0.6139], ["O", 0.2837, 0.7534, 0.8226], ["O", 0.8986, 0.4057, 0.5055], ["O", 0.8408, 0.8777, 0.5004], ["O", 0.9882, 0.2725, 0.9605], ["O", 0.3414, 0.3994, 0.7725], ["Hf", 0.7338, 0.4708, 0.7592], ["Hf", 0.441, 0.4721, 0.8145], ["Hf", 0.4465, 0.7588, 0.8138], ["O", 0.5096, 0.8498, 0.864], ["O", 0.2696, 0.197, 0.8248], ["Hf", 0.2161, 0.3381, 0.8092], ["O", 0.6864, 0.7396, 0.519], ["O", 0.2569, 0.4673, 0.6468], ["O", 0.63, 0.9339, 0.7948], ["Hf", 0.9163, 0.7592, 0.6312], ["O", 0.7718, 0.6312, 0.7754], ["O", 0.5696, 0.7348, 0.7709], ["O", 0.6196, 0.9059, 0.6972]]}, "structure_after_r2scan": {"lattice_angstrom": [[12.272, 0.0, 0.0], [0.0, 12.272, 0.0], [0.0, 0.0, 31.876]], "sites_fractional": [["Ga", 0.9448, 0.9591, 0.4757], ["Ga", 0.2724, 0.2825, 0.4846], ["Ga", 0.9819, 0.504, 0.4732], ["Ga", 0.2973, 0.7638, 0.4703], ["Ga", 0.4606, 0.9936, 0.4984], ["Ga", 0.793, 0.2863, 0.4882], ["Ga", 0.4737, 0.4758, 0.487], ["Ga", 0.7622, 0.7676, 0.4701], ["Sb", 0.1287, 0.3817, 0.435], ["Sb", 0.3793, 0.131, 0.4392], ["Sb", 0.1237, 0.8711, 0.4383], ["Sb", 0.3941, 0.6152, 0.4269], ["Sb", 0.626, 0.3695, 0.441], ["Sb", 0.8748, 0.1336, 0.436], ["Sb", 0.6122, 0.889, 0.4348], ["Sb", 0.8659, 0.6258, 0.4251], ["Ga", 0.0071, 0.2524, 0.3861], ["Ga", 0.2496, 0.0052, 0.3887], ["Ga", 0.0033, 0.7512, 0.3841], ["Ga", 0.2495, 0.5014, 0.3841], ["Ga", 0.5052, 0.2465, 0.3874], ["Ga", 0.745, 0.0001, 0.3861], ["Ga", 0.5115, 0.7572, 0.3832], ["Ga", 0.738, 0.4924, 0.3846], ["Sb", 0.125, 0.125, 0.3369], ["Sb", 0.375, 0.375, 0.3369], ["Sb", 0.125, 0.625, 0.3369], ["Sb", 0.375, 0.875, 0.3369], ["Sb", 0.625, 0.125, 0.3369], ["Sb", 0.875, 0.375, 0.3369], ["Sb", 0.625, 0.625, 0.3369], ["Sb", 0.875, 0.875, 0.3369], ["Ga", 0.0, 0.0, 0.2887], ["Ga", 0.25, 0.25, 0.2887], ["Ga", 0.0, 0.5, 0.2887], ["Ga", 0.25, 0.75, 0.2887], ["Ga", 0.5, 0.0, 0.2887], ["Ga", 0.75, 0.25, 0.2887], ["Ga", 0.5, 0.5, 0.2887], ["Ga", 0.75, 0.75, 0.2887], ["Sb", 0.125, 0.375, 0.2406], ["Sb", 0.375, 0.125, 0.2406], ["Sb", 0.125, 0.875, 0.2406], ["Sb", 0.375, 0.625, 0.2406], ["Sb", 0.625, 0.375, 0.2406], ["Sb", 0.875, 0.125, 0.2406], ["Sb", 0.625, 0.875, 0.2406], ["Sb", 0.875, 0.625, 0.2406], ["Ga", 0.0, 0.25, 0.1925], ["Ga", 0.25, 0.0, 0.1925], ["Ga", 0.0, 0.75, 0.1925], ["Ga", 0.25, 0.5, 0.1925], ["Ga", 0.5, 0.25, 0.1925], ["Ga", 0.75, 0.0, 0.1925], ["Ga", 0.5, 0.75, 0.1925], ["Ga", 0.75, 0.5, 0.1925], ["Sb", 0.125, 0.125, 0.1444], ["Sb", 0.375, 0.375, 0.1444], ["Sb", 0.125, 0.625, 0.1444], ["Sb", 0.375, 0.875, 0.1444], ["Sb", 0.625, 0.125, 0.1444], ["Sb", 0.875, 0.375, 0.1444], ["Sb", 0.625, 0.625, 0.1444], ["Sb", 0.875, 0.875, 0.1444], ["Ga", 0.9973, 0.0011, 0.0991], ["Ga", 0.2459, 0.2567, 0.0959], ["Ga", 0.9974, 0.4961, 0.0918], ["Ga", 0.2571, 0.746, 0.0967], ["Ga", 0.5005, 0.9989, 0.0934], ["Ga", 0.7443, 0.2568, 0.0968], ["Ga", 0.495, 0.5046, 0.0946], ["Ga", 0.7537, 0.752, 0.0924], ["Sb", 0.1364, 0.3849, 0.0433], ["Sb", 0.3647, 0.1284, 0.0466], ["Sb", 0.1234, 0.8734, 0.0548], ["Sb", 0.3712, 0.6251, 0.0438], ["Sb", 0.6168, 0.3757, 0.0457], ["Sb", 0.8798, 0.1346, 0.0537], ["Sb", 0.6382, 0.8882, 0.0428], ["Sb", 0.8688, 0.6188, 0.0382], ["Ga", 0.037, 0.2155, 0.0063], ["Ga", 0.2219, 0.0115, 0.0032], ["Ga", 0.0258, 0.7387, 0.0018], ["Ga", 0.2367, 0.5241, 0.9804], ["Ga", 0.4477, 0.2925, 0.003], ["Ga", 0.7668, 0.0296, 0.9978], ["Ga", 0.5382, 0.7246, 0.0048], ["Ga", 0.7136, 0.507, 0.9901], ["Hf", 0.7151, 0.8144, 0.7836], ["Hf", 0.9942, 0.5113, 0.72], ["Hf", 0.5159, 0.6214, 0.7355], ["Hf", 0.7345, 0.2305, 0.7054], ["Hf", 0.2547, 0.6248, 0.8709], ["O", 0.9165, 0.2585, 0.7052], ["O", 0.5985, 0.1599, 0.6064], ["O", 0.1738, 0.5522, 0.7278], ["O", 0.6455, 0.5408, 0.7098], ["Hf", 0.6457, 0.6215, 0.564], ["O", 0.5751, 0.9707, 0.5377], ["O", 0.4272, 0.6238, 0.8554], ["O", 0.2649, 0.296, 0.5925], ["O", 0.7844, 0.7708, 0.5981], ["Hf", 0.9236, 0.4214, 0.834], ["O", 0.9775, 0.0454, 0.7105], ["O", 0.3936, 0.0356, 0.7199], ["O", 0.5542, 0.7563, 0.5711], ["Hf", 0.8126, 0.9722, 0.7039], ["Hf", 0.5011, 0.6196, 0.9188], ["O", 0.5042, 0.7182, 0.6816], ["O", 0.7702, 0.1116, 0.6619], ["Hf", 0.714, 0.4878, 0.6563], ["O", 0.1169, 0.1844, 0.6705], ["O", 0.6332, 0.598, 0.8855], ["Hf", 0.0491, 0.1824, 0.7397], ["O", 0.8931, 0.9253, 0.6514], ["Hf", 0.8636, 0.3931, 0.5695], ["O", 0.2648, 0.7327, 0.6566], ["Hf", 0.3359, 0.4343, 0.5802], ["O", 0.7314, 0.0924, 0.7393], ["O", 0.0074, 0.6368, 0.7581], ["Hf", 0.1702, 0.6763, 0.7723], ["O", 0.3982, 0.0735, 0.5473], ["O", 0.8799, 0.1128, 0.9124], ["O", 0.1294, 0.7271, 0.8881], ["O", 0.0277, 0.6601, 0.5937], ["O", 0.7881, 0.2557, 0.5466], ["O", 0.0862, 0.3763, 0.8495], ["O", 0.146, 0.333, 0.7508], ["Hf", 0.2684, 0.9622, 0.7577], ["Hf", 0.3899, 0.7639, 0.5588], ["Hf", 0.0959, 0.5288, 0.6278], ["Hf", 0.8241, 0.2595, 0.9323], ["O", 0.3308, 0.5601, 0.9281], ["O", 0.5986, 0.6001, 0.9761], ["Hf", 0.0383, 0.0188, 0.6503], ["O", 0.8299, 0.3104, 0.6244], ["Hf", 0.9133, 0.6886, 0.8096], ["O", 0.7638, 0.5058, 0.5883], ["O", 0.2505, 0.2429, 0.9082], ["Hf", 0.5005, 0.2579, 0.6475], ["O", 0.6977, 0.3144, 0.7601], ["O", 0.6272, 0.9187, 0.615], ["O", 0.0462, 0.6156, 0.5013], ["Hf", 0.43, 0.8998, 0.9217], ["O", 0.7926, 0.0138, 0.5684], ["Hf", 0.1169, 0.8699, 0.8494], ["O", 0.0525, 0.7823, 0.8039], ["Hf", 0.9876, 0.282, 0.6489], ["O", 0.1971, 0.9879, 0.8179], ["O", 0.6435, 0.3438, 0.6657], ["Hf", 0.2631, 0.143, 0.5723], ["O", 0.9163, 0.3021, 0.8802], ["O", 0.537, 0.1372, 0.7881], ["O", 0.8338, 0.4744, 0.699], ["O", 0.0367, 0.8408, 0.9567], ["Hf", 0.9952, 0.9964, 0.933], ["O", 0.8705, 0.9604, 0.9688], ["O", 0.386, 0.6292, 0.777], ["O", 0.7144, 0.1581, 0.9665], ["O", 0.3778, 0.027, 0.8781], ["O", 0.1868, 0.5224, 0.5721], ["O", 0.7561, 0.4229, 0.8316], ["O", 0.9552, 0.1389, 0.6171], ["Hf", 0.7771, 0.1459, 0.601], ["Hf", 0.5071, 0.008, 0.8322], ["O", 0.6325, 0.6181, 0.6299], ["Hf", 0.5831, 0.152, 0.9267], ["O", 0.0767, 0.413, 0.6761], ["O", 0.3913, 0.8907, 0.6032], ["O", 0.1766, 0.4287, 0.9355], ["Hf", 0.351, 0.3786, 0.921], ["O", 0.0065, 0.4059, 0.6001], ["Hf", 0.1414, 0.6599, 0.5459], ["O", 0.3502, 0.3973, 0.9845], ["O", 0.8067, 0.794, 0.832], ["O", 0.5476, 0.3665, 0.8395], ["O", 0.2934, 0.6686, 0.5164], ["O", 0.4646, 0.2495, 0.945], ["O", 0.3914, 0.1214, 0.6311], ["Hf", 0.7125, 0.8785, 0.5568], ["O", 0.156, 0.666, 0.978], ["O", 0.9346, 0.571, 0.8505], ["O", 0.2205, 0.796, 0.5709], ["O", 0.786, 0.1606, 0.8273], ["O", 0.0033, 0.1746, 0.7976], ["O", 0.0663, 0.854, 0.6334], ["O", 0.0967, 0.0856, 0.9777], ["O", 0.2016, 0.1883, 0.5194], ["Hf", 0.2822, 0.1286, 0.6849], ["O", 0.5053, 0.7703, 0.95], ["O", 0.5696, 0.1714, 0.6977], ["O", 0.9779, 0.9608, 0.8645], ["O", 0.5814, 0.1219, 0.8653], ["Hf", 0.3774, 0.6266, 0.6529], ["O", 0.7545, 0.426, 0.9421], ["O", 0.2281, 0.8136, 0.7455], ["O", 0.162, 0.9482, 0.9046], ["O", 0.3278, 0.7651, 0.9061], ["O", 0.1883, 0.5592, 0.8185], ["Hf", 0.2346, 0.1056, 0.8683], ["O", 0.8355, 0.8727, 0.7509], ["Hf", 0.5651, 0.0398, 0.7356], ["O", 0.4022, 0.9236, 0.7917], ["O", 0.0768, 0.1472, 0.8853], ["O", 0.1708, 0.0348, 0.6019], ["Hf", 0.1941, 0.8013, 0.9409], ["O", 0.322, 0.4284, 0.8577], ["O", 0.7906, 0.7497, 0.6772], ["Hf", 0.6486, 0.2374, 0.8193], ["Hf", 0.9286, 0.1195, 0.8497], ["Hf", 0.5043, 0.0202, 0.5946], ["Hf", 0.2693, 0.4239, 0.7107], ["O", 0.3611, 0.3927, 0.5156], ["Hf", 0.6489, 0.7831, 0.6521], ["Hf", 0.6562, 0.4393, 0.886], ["O", 0.3501, 0.2831, 0.6866], ["O", 0.9905, 0.6153, 0.6685], ["O", 0.3894, 0.6135, 0.5912], ["O", 0.4044, 0.5257, 0.7032], ["Hf", 0.0904, 0.3069, 0.9081], ["O", 0.9123, 0.4404, 0.7722], ["O", 0.5078, 0.45, 0.9159], ["O", 0.3023, 0.9181, 0.966], ["O", 0.6895, 0.2703, 0.8942], ["O", 0.2062, 0.9783, 0.6775], ["O", 0.1985, 0.1102, 0.7417], ["Hf", 0.2301, 0.8716, 0.6277], ["O", 0.5779, 0.5182, 0.782], ["O", 0.5382, 0.0057, 0.9433], ["O", 0.3904, 0.8559, 0.5034], ["O", 0.5478, 0.5319, 0.5316], ["O", 0.4645, 0.3895, 0.6137], ["O", 0.262, 0.7576, 0.8263], ["O", 0.8892, 0.4085, 0.5054], ["O", 0.8379, 0.8801, 0.5005], ["O", 0.9808, 0.2845, 0.9576], ["O", 0.3431, 0.4104, 0.772], ["Hf", 0.7373, 0.4829, 0.762], ["Hf", 0.442, 0.482, 0.815], ["Hf", 0.4267, 0.7644, 0.8146], ["O", 0.5025, 0.8558, 0.8621], ["O", 0.2595, 0.2119, 0.8236], ["Hf", 0.2143, 0.3594, 0.8095], ["O", 0.7163, 0.7189, 0.5217], ["O", 0.2602, 0.4963, 0.6466], ["O", 0.6231, 0.9489, 0.7926], ["Hf", 0.9225, 0.7596, 0.6367], ["O", 0.7793, 0.6414, 0.775], ["O", 0.5592, 0.7463, 0.7747], ["O", 0.6447, 0.9139, 0.7015]]}, "definitions": "The barrier for holes is the channel's valence edge less the insulator's, and that for electrons is the insulator's conduction edge less the channel's. By our own rule, the glass's valence edge passes over one filled level for every 20 anions, which in oxides usually puts it 0.2 to 0.7 eV under the highest, and with nitrogen can put it further. Its conduction edge passes over up to as many empty levels that are spread over fewer than ten atoms.", "run_times": ["r²SCAN and HSE06 on the channel's crystal in our DFT code (8 atoms): 64 s on 16 vCPUs (AMD EPYC).", "melt, quench and vibrations of the glass with PET-MAD, 6 runs (99 atoms): 858 to 1,550 s each on 4 vCPUs (AMD EPYC, Intel Xeon).", "r²SCAN relaxation of the glass in our DFT code, 6 runs (99 atoms): 121 to 575 s each on 16 vCPUs (AMD EPYC, Intel Xeon).", "levels of the glass in our DFT code, once with HSE06 and twice with dielectric-dependent PBE0, 6 runs (99 atoms): 457 to 883 s each on 16 vCPUs (AMD EPYC, Intel Xeon).", "melt and quench of the insulator on the channel with PET-MAD, 10 runs (250 atoms): 523 to 1,205 s each on 16 vCPUs (AMD EPYC, Intel Xeon).", "r²SCAN relaxation of the stack in our DFT code, 10 runs (250 atoms): 425 to 1,038 s each on 16 vCPUs (AMD EPYC, Intel Xeon)."]}